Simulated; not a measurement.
{"formula": "ZnCoPu2O8", "space_group": "Cmmm", "property": "relaxed structure and formation energy", "method": {"name": "r²SCAN+U (U = 2.3 eV on Co)", "program": "dft", "known_error": "On oxides and halides with a U in our tests, it missed measured formation enthalpies by 0.03 eV per atom and volumes by 1% on average."}, "notes": ["A learned potential took the relaxation's first steps, and DFT finished it. No distortion of lower symmetry was looked for, except any that an order of spins or orbitals brings, so the crystal may be unstable against one.", "The values with spin–orbit coupling rest on a further run, with no atom moved and the spins started along c. All the others leave it out. With Pa to Cm we haven't tested the coupling's effect on the formation energy against measurement, and it can differ much between functionals and between programs.", "The hull is built from a list of measured and predicted phases of these elements, in the same method. Most of those were relaxed by a learned potential and then loosely by DFT, which in a few left the potential's cell as it was.", "The energies of the metals with a U, and of O₂, F₂ and Cl₂, each have a shift that is fitted to measured formation enthalpies.", "The density takes Pu's mass number as 244.", "A label such as O1 counts that element's sites, in the structure's order.", "Our list of phases has no other structure of this formula, so none was compared.", "A partly filled 5f shell has several states in r²SCAN, and a calculation can end in one that is up to 0.1 eV per atom above the lowest, with another gap and another ranking of the magnetic orders.", "The moments on plutonium are the spins alone, without the orbital moment, which opposes the spin and is usually as large or larger. The real moments on plutonium, and their order, may be quite different, or they may vanish.", "Plutonium has no stable isotope, so this crystal is radioactive.", "Its gap is called direct or indirect in the zone of the magnetic cell, which is twice as large as the crystal's primitive cell and folds its bands. r²SCAN puts the filled 5f levels of plutonium too high and the empty ones too low, so the real gap may be much wider than r²SCAN's, as it was by 1.5 to 2 eV in our tests of three dioxides.", "r²SCAN+U can choose the wrong magnetic order, or give one to a crystal that really has none."], "caution": "Some of these results are doubtful; see the notes after them.", "values": {"formation_energy_eV_per_atom": -2.332, "energy_above_hull_meV_per_atom": 70, "band_gap_eV": 0.61, "gap_is_direct": false, "least_direct_gap_eV": 0.69, "density_g_per_cm3": 8.4, "volume_Å3_per_atom": 12.2, "magnetic_order": "antiferromagnetic", "kind_of_order_is_decided_in_this_method": true, "net_moment_μB_per_formula_unit": 0.0, "formation_energy_with_spin_orbit_eV_per_atom": -2.407, "band_gap_with_spin_orbit_eV": 0.56, "dimensions_of_bonding": 3, "is_polar": false, "nearest_neighbours_Å": {"Pu–O": 1.9, "Co–O": 1.94, "Zn–O": 1.94}, "neighbours": {"Zn": "6 O (2 at 1.94 and 4 at 2.22 Å, the nearest two 180° apart) [ZnO₆ octahedron, uneven bonds, angles 75 to 105°]", "Co": "6 O (2 at 1.94 and 4 at 2.18 Å, the nearest two 180° apart) [CoO₆ octahedron, uneven bonds, angles 76 to 104°]", "Pu": "6 O (2 at 1.90 and 4 at 2.17 Å, the nearest two 179° apart) [PuO₆ octahedron, uneven bonds, angles 73 to 107°]", "O1": "1 Zn at 1.94 Å and 2 Pu at 2.17 Å", "O2": "1 Co at 1.94 Å and 2 Pu at 2.17 Å", "O3": "1 Pu at 1.90 Å, 1 Co at 2.18 Å and 1 Zn at 2.22 Å"}, "shortest_distances_of_other_pairs_Å": {"Pu–Pu": 3.47, "Zn–Co": 3.48, "Co–Pu": 3.68, "Zn–Pu": 3.68}, "lowest_mixture_of_other_formulas": [{"formula": "PuO2", "space_group": "Fm-3m", "share_of_atoms": 0.5, "formation_energy_eV_per_atom": -3.679, "structure_is_from": "the Materials Project"}, {"formula": "ZnCo2O4", "space_group": "Fd-3m", "share_of_atoms": 0.292, "formation_energy_eV_per_atom": -1.439, "structure_is_from": "the Materials Project"}, {"formula": "O2", "share_of_atoms": 0.125}, {"formula": "ZnO", "space_group": "P6_3mc", "share_of_atoms": 0.083, "formation_energy_eV_per_atom": -1.71, "structure_is_from": "the Materials Project"}], "energy_above_that_mixture_meV_per_atom": 70}, "structure": {"cell": {"a": 6.491, "b": 6.482, "c": 6.958}, "sites": [["Zn", "2a", 0, 0, 0], ["Co", "2d", 0, 0, 0.5], ["Pu", "4l", 0, 0.5, 0.2505], ["O", "4i", 0, 0.2996, 0], ["O", "4j", 0, 0.3, 0.5], ["O", "8o", 0.2075, 0, 0.2528]], "relaxed_in": "r²SCAN+U (U = 2.3 eV on Co)", "before_relaxation": {"source": "a calculated one from the Alexandria database", "space_group": "Cmmm", "cell": {"a": 6.593, "b": 6.622, "c": 6.898}, "sites": [["Zn", "2a", 0, 0, 0], ["Co", "2d", 0, 0, 0.5], ["Pu", "4l", 0, 0.5, 0.2506], ["O", "4i", 0, 0.3031, 0], ["O", "4j", 0, 0.3011, 0.5], ["O", "8o", 0.2057, 0, 0.2535]]}}, "notes_on_the_results": {"notes": ["Through its 6 O, Zn shares edges with 2 Co, and corners with 8 Pu. Through its 6 O, Co shares edges with 2 Zn, and corners with 8 Pu. Through its 6 O, Pu shares edges with 2 Pu, and corners with 4 Zn and 4 Co.", "The formation energy is relative to hcp Zn, Co's fitted energy, distorted δ-Pu (not its usual form, antiferromagnetic in r²SCAN, unlike the real metal) and O₂'s fitted energy.", "In its magnetic order, a distortion strains the crystal by up to 0.8% and shifts atoms by up to 0.05 Å, which is averaged out in the structure that is given.", "Occupations of the d shells' natural orbitals, out of 1 for each spin, with U = 2.3 eV on Co: Co, majority 1.00, 0.99 × 2, 0.98, 0.97 and minority 0.99, 0.96, 0.16, 0.08, 0.06.", "The electrons with a U may settle in several states, and this is the lowest that a search found in this cell.", "Spin–orbit coupling changes the gap by at most a third, and on average narrows the direct gaps by under a third of the least one, so the bands are taken not to be inverted by it."]}, "run_times": {"relaxation_and_ground_state": ["The learned potential PET-OMat, first guess at the structure, which DFT may not use (12 atoms): 7 s on 4 vCPUs (AMD EPYC).", "r²SCAN+U single point, 22 runs: from 32 s (12 atoms, 72 k-points, spin-polarised) to 2.6 min (12 atoms, 150 k-points, spin-polarised, light settings) on 4 vCPUs (Intel Xeon), summing to 27 min.", "r²SCAN+U single point, 61 runs (spin-polarised): from 11 s to 3.5 min (both of those: 24 atoms, 96 k-points, light settings) on 16 vCPUs, summing to 59 min.", "r²SCAN+U search for the lowest filling of the orbitals, 3 runs (spin-polarised, light settings): from 57 s (24 atoms, 12 k-points) to 3.4 min (12 atoms, 32 k-points) on 4 vCPUs (Intel Xeon), summing to 6.3 min.", "r²SCAN+U relaxation, 8 runs (spin-polarised): from 56 s (12 atoms, 126 k-points, 6 steps) to 15 min (24 atoms, 72 k-points, 14 steps) on 16 vCPUs, summing to 38 min.", "r²SCAN+U single point with band energies, 4 runs (24 atoms, spin-polarised): from 17 s (48 k-points, bands at 15 k-points) to 2.1 min (128 k-points, bands at 138 k-points) on 16 vCPUs, summing to 3.9 min.", "r²SCAN+U+SOC single point with band energies, 2 runs (24 atoms, 48 k-points): 8.7 min (bands at 15 k-points) and 21 min (with a search for the band edges over many further k-points) on 16 vCPUs (Intel Xeon).", "Together these used 37 vCPU-hours."]}}